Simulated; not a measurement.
{"formula": "Y2Ni3", "space_group": "Immm", "property": "electric field gradients and quadrupole couplings", "method": {"name": "r²SCAN", "program": "our DFT code", "known_error": "In our tests on 74 crystals, none a known magnet or with a U, 83 quadrupole couplings lay typically 10% from the measured ones, but small ones can be far off, and in four salts with nearly degenerate d orbitals Fe's Mössbauer splittings were mostly 1.6 to 3 times too large."}, "notes": ["The gradients are for atoms at rest. Vzz is the tensor's principal value of largest size. A coupling is the size of eQVzz/h, for the isotope's tabulated quadrupole moment Q (Stone, IAEA, INDC(NDS)-0833, 2021). A site's number counts its element's sites in the structure's order.", "The gradients are those of the magnetic state, whose order, uneven filling of the orbitals or slight distortion can give a site a gradient or an asymmetry that the structure's symmetry forbids. Where it makes a site's atoms differ, the largest is given. An NQR line leaves out the hyperfine field of that order, which would split it."], "caution": "Some of these results are doubtful; see the notes after them.", "structure": {"cell": {"a": 4.172, "b": 5.042, "c": 8.238}, "sites": [["Y", "4i", 0, 0, 0.3039], ["Ni", "2b", 0, 0.5, 0.5], ["Ni", "4g", 0, 0.2507, 0]], "relaxed_in": "r²SCAN", "starting_structure": "a calculated one from the Alexandria database"}, "values": {"sites": {"Y": {"Vzz_1e21_V_per_m2": -4.79, "asymmetry": 0.95}, "Ni1": {"Vzz_1e21_V_per_m2": -1.46, "asymmetry": 0.84, "Vzz_axis": "along a", "isotope": "61Ni", "quadrupole_coupling_size_MHz": 5.73, "highest_NQR_line_MHz": 3.19}, "Ni2": {"Vzz_1e21_V_per_m2": 5.02, "asymmetry": 0.33, "Vzz_axis": "along c", "isotope": "61Ni", "quadrupole_coupling_size_MHz": 19.7, "highest_NQR_line_MHz": 10.0}}}, "ground_state": {"method": "r²SCAN", "program": "our DFT code", "energy_above_hull_meV_per_atom": 31, "magnetic_order": "ferromagnetic", "kind_of_order_is_decided_in_this_method": false}, "notes_on_the_results": {"notes": ["By Löwdin's projections, Ni1's d orbitals hold 8.87 electrons, and dxy + dx²−y² − (dxz + dyz)/2 − dz² is +0.09, with z along the axis of Vzz; Ni2's d orbitals hold 8.88 electrons, and dxy + dx²−y² − (dxz + dyz)/2 − dz² is −0.08, with z along the axis of Vzz. These counts move charge from anions to cations, so they compare only between sites with like neighbours, and to about 0.03 electron. A positive imbalance makes Vzz more positive, but uneven p orbitals, which aren't counted, often outweigh it.", "The gradient at Ni1 and Ni2 is less sure than the known error says. In our repeats of gradients over 0.3 × 10²¹ V/m² that passed our other checks, our DFT code's and VASP's sizes differed by over a quarter at 17 of 48 sites of Ni and 12 of 44 of Ir, against 4% of all others.", "At Y, a coarser mesh of k-points may change the gradient by up to a quarter, or by 0.04 × 10²¹ V/m² where it is small.", "Where the asymmetry is near 1, Vzz's sign and axis say little.", "The remaining notes are on the crystal's structure and ground state.", "Another structure of this formula, one built by analogy with a form of La₂Ni₃, in space group Cmce, lies 18 meV per atom below the crystal.", "The magnetic order is undecided, since the lowest states are too close to rank with confidence. DFT often gives a metal weak moments that the real one lacks, so this one's may not be real."]}, "run_times": {"this_property": ["Our DFT code, r²SCAN single point with electric field gradients, 2 runs (5 atoms, spin-polarised): 61 s (2,160 k-points) and 1.8 min (4,800 k-points) on 16 vCPUs.", "Our DFT code, r²SCAN single point (5 atoms, 960 k-points, spin-polarised): 88 s on 4 vCPUs (AMD EPYC).", "Together these used 51 vCPU-minutes."]}}